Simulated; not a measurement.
{"formula": "Y6FeTe2", "space_group": "P-62m", "property": "magnetocrystalline anisotropy and orbital moments", "method": {"name": "r²SCAN with spin–orbit coupling, in the projected form, by second variation, summed by tetrahedra", "program": "dft", "known_error": "On 20 ferromagnetic metals in our tests, given their measured structures and orders, it had the measured easy direction for 16 and the anisotropy constant within a factor of two for 10, but another order can reverse its sign. r²SCAN has no unique form for spins that can tilt. On 60 random magnets with small cells, in the DFT code but with smearing, older PAW data and coarser k-meshes, the spin–orbit part in its multicollinear form, which we trust less, differed from the projected form's by a median of 21%, and had the other sign for 6. In the projected form, second variation came within 10% of self-consistent runs for 56 of the 58 of those that had both."}, "notes": ["The anisotropy is for 0 K, and includes the dipolar energy. We haven't tested the orbital moments against measurements.", "An element's sites are numbered as they come in the structure.", "The remaining notes are on the crystal's structure and ground state.", "r²SCAN+rVV10 can give a metal moments that are too large, or that the real one lacks, and can choose the wrong order."], "caution": "Some of these results are doubtful; see the notes after them.", "structure": {"cell": {"a": 8.3, "c": 4.067}, "sites": [["Y", "3f", 0.3991, 0, 0], ["Y", "3g", 0.7608, 0, 0.5], ["Fe", "1a", 0, 0, 0], ["Te", "2d", "1/3", "2/3", 0.5]], "relaxed_in": "r²SCAN+rVV10", "starting_structure": "a calculated one from the Alexandria database"}, "values": {"anisotropy_constant_MJ_per_m3": -0.088, "anisotropy_energy_meV_per_magnetic_atom": -0.13, "easy_plane_at_right_angles_to": "c", "direction_is_clear_of_the_k_point_error": true, "spin_magnetisation_T": 0.08, "orbital_moments_μB": {"spins along c": {"Y2": -0.008, "Fe": 0.049}, "spins along a": {"Y2": -0.006, "Fe": 0.051}}}, "ground_state": {"method": "r²SCAN+rVV10", "program": "dft", "energy_above_hull_meV_per_atom": 28, "magnetic_order": "ferromagnetic"}, "notes_on_the_results": {"notes": ["Spin–orbit coupling is added to the collinear state by second variation. In r²SCAN the spin moments within atomic spheres are Y2 −0.13, Fe 2.60 μB.", "The spins lie in the plane at right angles to c. Along c they cost 0.133 meV per magnetic atom more, so K = −0.088 MJ/m³, to within about 0.023 from the k-points and how they are summed.", "In meV per magnetic atom, the energy along a less that along c is made of −0.062 from spin–orbit coupling in second variation with smearing, −0.071 from removing the smearing and −0.001 from the dipolar fields between the atoms (without a sample's shape). Half the change in each element's spin–orbit energy is Y +0.180, Fe −0.173, Te −0.062. That splits what two elements cause together equally between them, and would add up to the first part if second order were exact. The shares leave out what removing the smearing adds, so they are at best a rough guide to which element causes the anisotropy.", "Orbital moments are means over a site's atoms, projected on orthogonalised (Löwdin) atomic orbitals, in second variation, and positive where parallel to the atom's spin.", "The anisotropy field 2|K|/M would be 2.90 T, but no field, magnetic hardness or energy product is given as a value where μ₀M is under 0.2 T.", "The elements' parts nearly cancel, so second variation may be far off a self-consistent result.", "The dipolar part is summed over the spin density of the run without spin–orbit coupling. It leaves out each atom's field on itself, taking an atom to be all the points that lie nearest to it. With touching spheres as the atoms, it would be −0.004 meV per magnetic atom, in place of −0.001.", "In its projected form, r²SCAN sees the spin density only along the direction that is being tested, so a tilt of the spins away from that direction has no exchange field.", "The finest k-mesh has 1,800 points. The directions' energies are summed on it by tetrahedra, which have no smearing but converge more slowly with the k-mesh. The density, the spin and orbital moments and the elements' shares have a Gaussian smearing of 0.1 eV. The PAW data and the cutoff, of 561 eV, are the defaults of the DFT code."]}, "run_times": {"this_property": ["r²SCAN single point (9 atoms, 225 k-points, spin-polarised): 48 s on 4 vCPUs (Intel Xeon).", "NumPy and SciPy, dipolar sum over the spin density: 7 s on 4 vCPUs (Intel Xeon).", "r²SCAN single point with force-theorem magnetic anisotropy, continued from the converged state (9 atoms, 225 k-points, 1,800-point k-mesh for the non-self-consistent bands, spin-polarised): 4.1 min on 4 vCPUs (Intel Xeon).", "Together these used 20 vCPU-minutes."]}}